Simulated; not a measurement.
{"formula": "ZrSnO4", "space_group": "Cmmm", "property": "Mössbauer parameters", "of": {"nucleus": "119Sn"}, "method": {"name": "r²SCAN", "program": "dft", "known_error": "In our tests its isomer shifts missed 27 measured ones by 0.12 mm/s on average, and its splittings were typically a quarter off, and too large for tin(II)."}, "notes": ["The parameters are for atoms at rest. Velocities are for the γ ray of 23.87 keV. The splitting has the sign of eQVzz, for the excited level's tabulated quadrupole moment Q of −132 mb (Stone, IAEA, INDC(NDS)-0833, 2021).", "The isomer shift is against CaSnO₃ or SnO₂, from the density at the nucleus by a straight line that is fitted to the measured shifts of 27 sites. How well it ranks similar crystals hasn't been tested.", "Spin–orbit coupling is left out, which can move the gradients at and beside Sn. In our tests it moved some heavy elements' by next to nothing, and Bi's in Bi₂Se₃ by over half.", "Where the asymmetry is near 1, the signs and Vzz's axis say little.", "The remaining notes are on the crystal's structure and ground state.", "The gap in r²SCAN is typically 20 to 30% too narrow, by our tests."], "caution": "The crystal's structure or ground state is in some doubt; see the notes after the results.", "values": {"sites": {"Sn": {"isomer_shift_mm_per_s": 0.07, "quadrupole_splitting_mm_per_s": -0.56, "Vzz_1e21_V_per_m2": 6.03, "asymmetry": 0.84, "Vzz_axis": "along b"}}}, "structure": {"cell": {"a": 6.799, "b": 6.866, "c": 3.218}, "sites": [["Zr", "2a", 0, 0, 0], ["Sn", "2c", 0.5, 0, 0.5], ["O", "4h", 0.1965, 0, 0.5], ["O", "4i", 0, 0.3076, 0]], "relaxed_in": "r²SCAN", "starting_structure": "a calculated one from the Alexandria database"}, "ground_state": {"method": "r²SCAN", "program": "dft", "energy_above_hull_meV_per_atom": 41, "magnetic_order": "none"}, "notes_on_the_results": {"notes": ["By Löwdin's projections, Sn's valence shell holds 0.82 s and 1.44 p electrons, of which the p orbital along the axis of Vzz holds 0.46 electrons, and the two across it 0.49 each on average. These counts move charge from anions to cations, so they compare only between sites with like neighbours, and to about 0.03 electron. In our tests an imbalance of under 0.2 electron followed the gradient poorly. In a few test crystals an s electron was worth about +3.6 mm/s of shift, and a p electron −0.4.", "The remaining notes are on the crystal's structure and ground state.", "Learned potentials relaxed some other structures of this formula and put them higher, and DFT didn't calculate them, so one may still be lower."]}, "run_times": {"this_property": ["r²SCAN single point with electric field gradients (6 atoms, 512 k-points): 6 s on 4 vCPUs (AMD EPYC).", "r²SCAN single point (6 atoms, 512 k-points): 7 s on 4 vCPUs (AMD EPYC).", "Together these used 52 vCPU-seconds."]}}